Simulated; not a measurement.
{"formula": "ZrIrIn2", "space_group": "Cmcm", "property": "optical response and colour of a metal", "method": {"name": "r²SCAN", "program": "dft", "known_error": "In our tests on 21 metals, its reflectance near 633 nm missed the measured one by 4 percentage points in the median, but by 19 to 28 in copper, TiN and AuAl₂, and in an earlier test by 38 in VN."}, "notes": ["The spectrum is that of independent particles, without local fields or spin–orbit coupling. The free electrons' damping isn't calculated, but taken as 0.1 eV. The transitions between bands are smeared by 0.1 eV, and their lifetimes, which would smooth peaks and dips, are left out.", "A reflectance is a flat surface's at normal incidence, and the colour is that of its mirror reflection in daylight. They and ε are means over polarisations. The film is free-standing and has that mean ε, and the sunlight is AM1.5G. The sphere is far smaller than the wavelength, and a value for a range is a mean over photon energy.", "The lowest plasmon is taken as the first energy at which ε₁ rises through zero with an ε₂ under 2, or under 5 if that zero is sharp. The strongest peak of energy loss can lie far higher. Over 8 eV ε₁ often grazes zero, so the plasmon can be many eV wide, and another zero could have counted. Its energy hasn't been tested against measurement."], "values": {"unscreened_plasma_energy_of_free_electrons_eV": 3.48, "least_unscreened_plasma_energy_over_polarisations_eV": 2.0, "polarisation_of_plasmon_and_onset": "along a", "lowest_plasmon_eV": 14.55, "interband_onset_eV": null, "reflectance_percent": {"450 nm": 52, "550 nm": 56, "633 nm": 60, "650 nm": 61}, "permittivity_at_633_nm": {"ε1": -2.5, "ε2": 27}, "interband_ε2": {"0.5 eV": 42, "0.75 eV": 34, "1 eV": 36, "1.25 eV": 30, "1.5 eV": 35, "2 eV": 26, "3 eV": 14, "5 eV": 8.9}, "plasmonic_quality_−ε1/ε2_at_633_nm": 0.09, "colour_CIELAB": {"L*": 80, "a*": 1, "b*": 5, "C*": 5}, "sunlight_absorbed_by_an_opaque_piece_percent": 42, "daylight_through_a_10_nm_film_percent": 20, "width_of_hyperbolic_range_eV": 0.0, "absorption_of_a_small_sphere_in_water_um2_per_um3": {"400 to 700 nm": 14, "700 to 1350 nm": 3.7}, "mean_interband_ε2_from_800_to_2500_nm": 34}, "structure": {"cell": {"a": 3.68, "b": 10.434, "c": 8.499}, "sites": [["Zr", "4c", 0, 0.0649, 0.25], ["Ir", "4c", 0, 0.7498, 0.25], ["In", "8f", 0, 0.3639, 0.0484]], "relaxed_in": "r²SCAN", "starting_structure": "a calculated one from the Alexandria database"}, "ground_state": {"method": "r²SCAN", "program": "dft", "energy_above_hull_meV_per_atom": 93, "magnetic_order": "none"}, "notes_on_the_results": {"notes": ["The free electrons' plasma energy is 3.48 eV (4.5 along a, 3.5 along b and 2.0 along c). The plasmon is given for light polarised along a, where the crystal conducts best. That polarisation's ε₁ first rises through zero at 0.77 eV, but with an ε₂ of 28 that is too damped to count as a plasmon. The lowest zero that is sharp, or has little loss, is the plasmon at 14.55 eV.", "Up to 8 eV, the mean ε₂ of the transitions between bands has local peaks of 42 at 0.5 eV and 35 at 1.6 eV. For light polarised along a, the ε₂ of the transitions between bands is already over 1 at 0.3 eV, the lowest energy that is looked at, so no onset is given. A clear window, in which it stays under 1 just above the plasmon, is looked for only where the plasmon lies under 5 eV.", "At 633 nm, by axis, ε is −2.2 + 30i along a, 0.55 + 29i along b and −5.8 + 23i along c.", "The absorption of a small sphere of it in water has no strong, clear peak between 0.5 and 5 eV, but rises to 60 μm² per μm³ by 5 eV. The sphere's plasmon needs ε₁ near −3.5 and a small ε₂.", "From 2.92 eV to 3.49 eV, ε₁ is negative for one polarisation and positive for another, and that is the widest of several such stretches. But to count as hyperbolic it has to be larger in size than ε₂ in both, and no such range is 0.05 eV wide. Within that stretch it comes nearest at 3.08 eV, where ε is −2.1 + 15i along a, 1.9 + 12i along b and −0.53 + 14i along c."]}, "run_times": {"this_property": ["r²SCAN single point with independent-particle optics (8 atoms, 432 k-points, 216-point k-mesh for the optics, 124 bands, k·p interpolation between the k-points): 2.8 min on 4 vCPUs (Intel Xeon)."]}}